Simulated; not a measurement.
{"formula": "V3Fe2Ga2", "space_group": "R-3m", "property": "magnetic moments under pressure", "method": {"name": "r²SCAN, from cells of slightly less and more volume with the shape and atoms relaxed, at 0 K", "program": "dft", "known_error": "In our tests of r²SCAN on three strongly magnetic metals, the net moment's fall with pressure was within 12% of the measured one in two of them, but three times too small in YFe₂, and in 29 crystals whose d ln m/d ln V was 1 or more, another meta-GGA found no magnetic order in half, and typically differed by a factor of two in the rest."}, "notes": ["r²SCAN can give V, Cr or Mn moments that are too large, or that the real metal lacks, and may then make it far too soft. In one test, on ten metals in which a third or more of the atoms were of those elements and had at least 1 μB, three bulk moduli were 24 to 43% below the measured ones, and the rest within 18%.", "The remaining notes are on the crystal's structure and ground state.", "r²SCAN puts the magnetic metals Cr, Fe and Co too low in energy beside many of their compounds, so one that has been made can seem unstable, most of all where that element is among its competing phases.", "r²SCAN can give a metal moments that are too large, or that the real one lacks, and can choose the wrong order."], "values": {"log_moment_slope_with_log_volume": 3.15, "hydrostatic_bulk_modulus_GPa": 126}, "structure": {"cell": {"a": 4.186, "c": 17.832}, "sites": [["V", "3a", 0, 0, 0], ["V", "6c", 0, 0, 0.1485], ["Fe", "6c", 0, 0, 0.2825], ["Ga", "6c", 0, 0, 0.4235]], "relaxed_in": "r²SCAN", "starting_structure": "a calculated one from the Alexandria database"}, "ground_state": {"method": "r²SCAN", "program": "dft", "energy_above_hull_meV_per_atom": 66, "magnetic_order": "antiferromagnetic"}, "notes_on_the_results": {"notes": ["With 2% less and more volume (steps of 0.02 in ln V), and the shape and atoms relaxed, in the same magnetic order, the pressure changes by +2.64 and −2.42 GPa, which is a bulk modulus of 126 GPa. Each 1% of volume changes a by 0.32% and c by 0.35%.", "The integral of the spin density's size, which is 1.20 μB per atom, changes by −6.51% when squeezed and by +6.10% when stretched, so d ln m/d ln V is 3.15."]}, "run_times": {"this_property": ["r²SCAN relaxation in a fixed cell, 5 runs (14 atoms, 675 k-points, spin-polarised): from 27 s (2 steps) to 48 s (3 steps) on 16 vCPUs, summing to 3.2 min."]}}